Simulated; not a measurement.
{"subject": "Segregation of N as an interstitial to the coincidence interface of C54 TiSi2(001) with Si-terminated 3C-SiC(111)", "series": ["Guests as interstitials at the coincidence interface of C54 TiSi2(001) with Si-terminated 3C-SiC(111), in which the guest changes", "N as an interstitial at the interfaces of TiSi2 (C54), in which the other material or the faces that meet changes"], "method": "Plane-wave PAW r²SCAN, at a cutoff of 510 eV, with no spin–orbit coupling, zero-point energy or entropy. The periodic cell has 119 sites and one guest for every 0.59 nm² of the interface, 8.2 Å from its images. Its size is fixed, and its second interface, whose atoms are held, is 14.9 Å away across the TiSi2. The learned potential PET-MAD proposed forms at the interface from 66 starts. r²SCAN relaxed 6 of those forms, mostly the likeliest to be lowest. The perfect crystal, in a cell of 96 sites, was searched likewise. The potential also started the guest on the host's sites, with that atom pushed into a hole or onto the face, and in further holes. Forms that DFT found lower from those are included. Throughout, the perfect crystal included, the guest is an added atom. It may prefer another sort of site, which isn't compared here. A guest beside a vacancy wasn't tried, and a large one may lie lower there. Nor was it tried on the sites of the SiC or inside that, where it may lie lower. Relaxations ran to 0.015 eV/Å, looser than the program's default, on 6 k-points with a Gaussian smearing of 0.25 eV. Each energy is a single point on 39 k-points, at a smearing of 0.15 eV, with a search for lower electronic states, extrapolated to no smearing. In those the program solves a few k-points and interpolates to the rest, which isn't its default, and the search's trials take a coarser mesh. The other cells' meshes are about as dense. The other methods are such single points on r²SCAN's lowest structures, scaled to their own volume of TiSi2: PBEsol (480 eV, lengths × 0.996) and RPBE (480 eV, lengths × 1.0114). Neighbours are an element's atoms up to 1.25 times as far as its nearest. A segregation energy is a form's energy less that of the guest's lowest form in the perfect crystal, so a negative one means that the interface binds it. Whether the guest would dissolve or precipitate isn't tested.", "known_errors": "In our tests on 6 cases at interfaces, twice the area moved the lowest segregation energy by 0.04 eV on average (8% of the mean size, and at most 0.11 eV), and the change in the work of separation by 0.07 eV on average (8% of the mean size, and at most 0.18 eV). Harder searches on other potentials found a form over 0.05 eV lower, in the bulk or at the interface, in none of 20 random cases, and on the faces in 4 of 20. None of those tests had a compound wire or SiO2. An added guest in a conducting compound has many forms. ", "lab_check": "Too few measurements could be compared to pass or fail our segregation energies at interfaces. Against the only one, a loosely measured enthalpy at Al's interface with Al₂O₃, r²SCAN bound the guest too weakly, by 57% of the measured size.", "clean_interface": {"method": "r²SCAN", "surface_cells_of_wire_and_partner": [3, 7], "angle_between_their_shortest_lattice_vectors_deg": 10.7, "wire_strain_percent": 0, "partner_principal_strains_percent": [1.6, 1.0], "wire_thickness_A": 14.9, "partner_thickness_A": 10.3, "wire_atoms_in_a_full_layer": 9, "wire_atoms_added_at_the_interface": 0, "wires_outer_layers": [{"atoms": 9, "spacing_from_the_partners_first_layer_A": 2.26}], "pairs_across_the_interface": {"Si-C": {"shortest_A": 3.11}, "Si-Si": {"shortest_A": 2.36, "within_2.66_A": {"pairs_per_nm2": 10.2, "mean_A": 2.51}}, "Ti-C": {"shortest_A": 2.49, "within_2.83_A": {"pairs_per_nm2": 3.4, "mean_A": 2.57}}, "Ti-Si": {"shortest_A": 2.61, "within_3.25_A": {"pairs_per_nm2": 15.3, "mean_A": 2.81}}}, "work_of_separation_J_m2": 2.83, "parted_face": "The faces keep the interface's own arrangement or number of atoms, so they aren't both perfect.", "work_of_adhesion_against_a_perfect_face_J_m2": 2.8, "work_of_parting_one_layer_within_the_wire_J_m2": 2.85, "found_by": "learned potentials' searches over translations and the number of the wire's formula units, with the lowest forms relaxed in r²SCAN. The orientation and termination were chosen, and the interface was kept sharp.", "antisites": "The clean interface already has Ti on a site of the crystal's Si (0.8 Å from the plane) and Si on a site of the crystal's Ti (1.4 Å from the plane). Sites here are named by their atoms in the clean cell. So a guest or vacancy in such an atom's place is really on the other sublattice, and its binding includes that antisite's removal, while the other element in its place restores the crystal's order."}, "in_the_perfect_crystal": [{"form": "interstitial", "r²SCAN": {"nearest_site_of_the_clean_cell_A": 1.45, "guest_to_neighbours_A": {"Si": [1.74, 1.74], "Ti": [1.88, 2.3, 2.3]}, "guest_Voronoi_volume_A3": 9.1, "largest_move_of_the_host_A": 0.33, "guest_Bader_charge_e": -2.22}}, {"form": "interstitial", "r²SCAN": {"nearest_site_of_the_clean_cell_A": 1.62, "guest_to_neighbours_A": {"Si": [1.81, 1.84, 1.91], "Ti": [1.89, 2.32]}, "guest_Voronoi_volume_A3": 8.6, "largest_move_of_the_host_A": 0.32, "guest_Bader_charge_e": -2.31, "above_the_lowest_eV": 0.63}}], "at_the_interface": [{"form": "interstitial, 0.4 Å from the plane", "such_places_per_nm2": 1.7, "r²SCAN": {"nearest_site_of_the_clean_cell_A": 1.5, "guest_to_neighbours_A": {"Si": [1.72, 1.79, 1.81], "Ti": [2.11]}, "guest_Voronoi_volume_A3": 10.1, "largest_move_of_the_host_A": 0.34, "guest_Bader_charge_e": -2.38, "segregation_energy_eV": -2.58}}, {"form": "interstitial, 0.5 Å from the plane", "such_places_per_nm2": 1.7, "r²SCAN": {"nearest_site_of_the_clean_cell_A": 1.6, "guest_to_neighbours_A": {"Si": [1.74, 1.79, 1.82], "Ti": [2.21]}, "guest_Voronoi_volume_A3": 10.6, "largest_move_of_the_host_A": 0.46, "guest_Bader_charge_e": -2.35, "segregation_energy_eV": -2.29}}, {"form": "interstitial, 0.5 Å from the plane", "such_places_per_nm2": 1.7, "r²SCAN": {"nearest_site_of_the_clean_cell_A": 1.44, "guest_to_neighbours_A": {"Si": [1.75, 1.76, 1.94], "Ti": [2.09]}, "guest_Voronoi_volume_A3": 10.2, "largest_move_of_the_host_A": 0.35, "guest_Bader_charge_e": -2.33, "segregation_energy_eV": -1.63}}, {"form": "interstitial, 0.4 Å from the plane", "such_places_per_nm2": 1.7, "r²SCAN": {"nearest_site_of_the_clean_cell_A": 1.39, "guest_to_neighbours_A": {"Si": [1.71, 1.74], "Ti": [2.04, 2.12]}, "guest_Voronoi_volume_A3": 10.6, "largest_move_of_the_host_A": 0.4, "guest_Bader_charge_e": -2.22, "segregation_energy_eV": -1.44}}, {"form": "interstitial, 0.3 Å from the plane", "such_places_per_nm2": 1.7, "r²SCAN": {"nearest_site_of_the_clean_cell_A": 1.55, "guest_to_neighbours_A": {"Si": [1.71, 1.76], "Ti": [1.98, 1.99]}, "guest_Voronoi_volume_A3": 9.7, "largest_move_of_the_host_A": 0.42, "guest_Bader_charge_e": -2.2, "segregation_energy_eV": -1.38}}, {"form": "interstitial, 0.4 Å from the plane", "such_places_per_nm2": 1.7, "r²SCAN": {"nearest_site_of_the_clean_cell_A": 1.33, "guest_to_neighbours_A": {"Si": [1.74, 1.77, 1.84], "Ti": [2.06]}, "guest_Voronoi_volume_A3": 9.7, "largest_move_of_the_host_A": 0.44, "guest_Bader_charge_e": -2.36, "segregation_energy_eV": -1.23}}], "lowest_form": {"segregation_energy_eV": {"r²SCAN": -2.58, "PBEsol": -2.3, "RPBE": -2.37}, "agreement": "The methods agree on the sign. In r²SCAN, PBEsol and RPBE the interface binds the guest. They span 0.28 eV, or 11% of the largest."}, "cohesion": {"method": "The cell is parted between its two materials by 13 Å of vacuum, with a dipole correction, and relaxed. The change in the work of separation is the guest's energy on the faces less that in its lowest form at the interface (Rice and Wang's measure), so a positive one strengthens it and a negative one embrittles it. This is ideal brittle parting, with no plasticity, and it matters only as far as the guest gathers there. r²SCAN relaxed 8 of the potential's forms on the faces. The two materials stay joined at the cell's second interface.", "lab_check": "This sort missed its lab check, of the sign of a guest's effect on adhesion. With the guest in the lowest form that counted on either face, r²SCAN (in some cases r²SCAN+rVV10) had the right sign in 12 of 13 cases where it lowers a measured adhesion, and in 6 of 11 where it raises one (3 of 11 before we found values on oxides' faces unsound, and stopped counting them). With the guest kept on the wire's face those were 9 of 13 and 9 of 11. Most of the measurements are loose, and a bare face can be far more reactive than a real one.", "doubts": ["Some of these results are doubtful; see the notes after them."], "with_the_guest_on_the_face_of_the_wire": {"form": "added, 0.4 Å beyond the outermost plane of the face of TiSi2, with an atom or more of the host on another's site", "r²SCAN": {"site_without_the_guest": {"neighbours": "5 Si at a mean 2.66 Å and 2 Ti at a mean 2.60 Å"}, "guest_to_the_pushed_atom_A": 3.73, "guest_off_that_site_A": 2.37, "guest_to_neighbours_A": {"Si": [1.74, 1.74]}, "largest_move_of_the_host_but_for_the_pushed_atom_A": 2.23, "guest_Bader_charge_e": -2.2, "change_in_work_function_eV": -0.15, "segregation_energy_eV": -2.38}, "at_this_coverage": {"r²SCAN": {"J_m2": 0.05, "percent_of_the_clean_work": 1.9}}}, "with_the_guest_on_the_face_of_the_other_material": {"form": "added, 1.0 Å beyond the outermost plane of the face of SiC", "r²SCAN": {"guest_to_neighbours_A": {"Si": [1.85, 1.86, 1.86], "C": [2.55, 2.56, 2.56]}, "largest_move_of_the_host_A": 0.26, "guest_Bader_charge_e": -2.13, "change_in_work_function_eV": -0.06, "segregation_energy_eV": -1.62}, "change_in_work_of_separation_eV_per_guest": {"r²SCAN": 0.96, "PBEsol": 0.25, "RPBE": 0.46}, "at_this_coverage": {"r²SCAN": {"J_m2": 0.26, "percent_of_the_clean_work": 9.2}}, "agreement": "The methods agree on the sign. In r²SCAN, PBEsol and RPBE it raises the work of this parting, which isn't the easiest. They span 0.71 eV, or 74% of the largest."}, "notes_on_the_results": {"doubts": ["A form that counts on the faces moves three or more of the host's atoms by over 0.6 Å in this narrow cell, so its energy may depend on the coverage. ", "In r²SCAN, PBEsol and RPBE, on the faces, the cell without the guest is magnetic, and the guest can change its moments."]}}, "structure": {"about": "The lowest form at the interface, relaxed in r²SCAN, in Å, from the guest outwards. The interface is normal to z.", "cell": [[7.115, 4.132, 0.0], [-7.158, 4.132, 0.0], [-0.29, -1.287, 25.18]], "atoms": "N 0.00 0.00 0.00; Si 0.17 0.01 1.71; Si 1.49 0.18 -0.97; Si -1.15 -1.10 -0.87; Ti -0.95 1.65 -0.90; C -1.53 -0.56 2.26; C 0.51 1.77 2.25; C 1.56 -1.15 2.19; Si -1.13 0.29 -2.99; Si 1.91 -2.46 -0.85; Si -3.19 0.24 -0.71; Si -1.83 -2.29 1.54; Si 1.49 2.94 -0.68; Si -2.89 0.62 1.61; Si -0.87 2.89 1.55; Si 1.25 -1.05 -3.03; Si 1.29 -2.92 1.54; Si 2.16 2.41 1.59; Ti 1.25 1.74 -2.94; Si 3.28 -0.61 1.51; Ti -0.47 -3.75 -0.50; Ti -1.14 -2.40 -3.00; Ti 3.69 1.67 -0.66; C -0.46 -3.53 2.07; C -2.56 2.38 2.25; C 3.57 1.21 2.11; Si 4.23 -0.83 -0.78; Si -1.54 -0.56 4.12; Si -1.13 3.20 -2.88; Si 1.55 -1.15 4.08; Si 0.49 1.81 4.11; Si -3.42 -1.02 -2.92; Si 3.59 0.32 -2.88; Ti -3.50 1.71 -2.85; C -0.16 -1.75 4.68; C -1.21 1.22 4.72; C 1.87 0.63 4.69; C -4.58 0.02 2.25; Ti 0.07 -0.33 -5.13; Si -0.49 -3.51 4.03; Si -2.56 2.40 4.11; Si 3.56 1.22 4.05; Si -0.02 2.40 -5.05; Si -2.30 1.07 -5.05; Si 2.45 1.03 -5.05; C -3.23 -1.16 4.71; Si -2.35 -1.73 -5.09; Si 2.42 -1.75 -5.06; Si 0.11 -3.06 -5.10; C 2.90 -2.33 4.72; Si -4.59 0.04 4.11; Si -6.02 0.46 -2.81; C 4.93 0.05 4.67; Si -0.17 -1.73 6.57; Si -1.22 1.23 6.60; Si 1.85 0.63 6.57; Ti -4.73 -0.34 -4.98; Ti 4.82 -0.33 -5.04; C 0.14 0.04 7.18; Si 0.12 1.07 -7.20; Si 0.07 -1.75 -7.20; Si -3.23 -1.14 6.59; Ti -2.29 -0.34 -7.19; Si 2.89 -2.31 6.60; Ti 2.45 -0.35 -7.19; C -2.91 0.62 7.22; C -1.86 -2.32 7.22; C -0.87 3.01 7.19; C 1.19 -2.89 7.20; C -6.30 -0.55 4.69; C 2.18 2.41 7.18; C 3.21 -0.52 7.19; Si -2.33 2.39 -7.17; Si 2.41 2.39 -7.15; Ti 0.07 3.77 -7.19; Si 4.92 0.06 6.57; Si -4.64 1.03 -7.16; Si 4.85 1.03 -7.18; Si 0.15 0.07 9.06; Si -6.31 -0.53 6.58; Si -1.06 -1.07 -9.29; Si 1.22 0.30 -9.35; Ti -1.12 1.65 -9.30; Si -1.88 -2.31 9.12; Si 1.19 -2.88 9.07; Si -2.92 0.67 9.12; Si -0.91 3.01 9.08; Si 3.22 -0.53 9.08; Ti 1.28 -2.45 -9.29; C 1.49 -1.07 9.68; C 0.48 1.81 9.68; C -1.55 -0.56 9.76; Si 1.29 3.06 -9.34; Si -3.55 0.30 -9.29; Si 3.67 -1.08 -9.28; Ti 3.62 1.72 -9.28; C -0.48 -3.48 9.75; Si -4.95 -1.69 9.04; C 3.54 1.28 9.75; C 4.57 -1.70 9.61; C -4.64 0.08 9.76; Si 6.00 0.33 -9.29; Si -1.10 0.18 -11.45; Si 1.33 -1.06 -11.42; Ti -0.13 -1.78 11.48; Si -0.16 1.58 11.54; Ti 1.28 1.68 -11.57; Si -1.06 3.10 -11.30; Ti -1.16 -2.44 -11.46; Si 2.14 -0.82 11.58; Si -1.96 -0.04 11.66; Si 3.60 0.26 -11.30; Si -3.42 -0.99 -11.44; Ti -3.39 1.65 -11.45; Si 2.26 -3.25 11.64; Si 3.99 0.78 11.65; Si -0.19 -4.29 11.65; Ti -5.00 -1.63 11.58; Ti 4.56 -1.70 11.79; Si -5.89 0.28 -11.40"}, "run_times": ["relaxations with the learned potential PET-MAD, which propose the guest's sites, 4 runs (96 to 119 atoms): 123 to 287 s each on 16 vCPUs (AMD EPYC).", "r²SCAN relaxation, 37 runs (96 to 120 atoms): 71 to 3,434 s each on 8 vCPUs (AMD EPYC, Intel Xeon).", "r²SCAN single point, with a search for lower electronic states, in the DFT code, 10 runs (96 to 120 atoms): 318 to 999 s each on 8 vCPUs (AMD EPYC, Intel Xeon).", "PBEsol stresses of the perfect crystal, for its lattice, in the DFT code (6 atoms): 76 s on 16 vCPUs (AMD EPYC).", "PBEsol single point, with a search for lower electronic states, in the DFT code, 4 runs (96 to 120 atoms): 182 to 425 s each on 8 vCPUs (AMD EPYC).", "RPBE stresses of the perfect crystal, for its lattice, in the DFT code (6 atoms): 59 s on 16 vCPUs (AMD EPYC).", "RPBE single point, with a search for lower electronic states, in the DFT code, 4 runs (96 to 120 atoms): 148 to 436 s each on 8 vCPUs (AMD EPYC).", "r²SCAN single point, with a search for lower electronic states, in the DFT code, 6 runs (119 to 120 atoms): 67 to 99 s each on one H200.", "r²SCAN single point, with a search for lower electronic states, in the DFT code, 2 runs (120 atoms): 52 to 53 s each on one H100.", "r²SCAN single point, with a search for lower electronic states, in the DFT code, 2 runs (120 atoms): 1,782 to 4,950 s each on 16 vCPUs (Intel Xeon).", "PBEsol single point, with a search for lower electronic states, in the DFT code (120 atoms): 58 s on one H100.", "PBEsol single point, with a search for lower electronic states, in the DFT code, 3 runs (119 to 120 atoms): 32 to 40 s each on one H200.", "RPBE single point, with a search for lower electronic states, in the DFT code (120 atoms): 51 s on one H100.", "RPBE single point, with a search for lower electronic states, in the DFT code, 3 runs (119 to 120 atoms): 40 to 57 s each on one H200."]}